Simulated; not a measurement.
{"material": "amorphous Al₀.₇Zr₀.₃O₁.₂N₀.₃ on Ge", "family": "amorphous insulators on silicon, germanium and other cubic channels", "design": {"channel": "Ge", "host": "Al", "guest": "Zr", "share": 0.3, "nitrogen": 0.2}, "what": "one periodic stack of amorphous Al₀.₇Zr₀.₃O₁.₂N₀.₃ and Ge(001), with two interfaces", "formula": "Al40Zr17Ge88N20O80", "method": "A stack is periodic, with two abrupt interfaces on Ge(001), and has no native oxide, interlayer, hydrogen or fixed charge. The insulator has just enough extra anions to take the electrons of the faces' cut bonds. The insulator was melted and quenched between the faces by the learned potential PET-MAD, with every mass set to 25 u, under restraints that keep the channel whole, its back bonds free of anions, the anions apart and the film unpolarised. Then r²SCAN relaxed it for up to about eight steps at one k-point, with the channel's inner planes held, and lined up the two sides by the potentials at their atoms. The insulator's edges are medians over 6 cells of the glass alone, which PET-MAD quenched and r²SCAN relaxed. They are from PBE0 with 1/ε∞ of exact exchange, in one snapshot of PET-MAD's zero-point and 300 K vibrations. The channel's edges are HSE06's at r²SCAN's lattice, with the valence edge raised as spin–orbit coupling raises r²SCAN's. The code is our DFT code, but for the channel's lattice and spin–orbit shift and the glass's ε∞, which are VASP's.", "check_against_measurements": {"summary": "This method failed its check, against internal photoemission from one group on 12 channels and photoemission from seven groups on silicon. Between channels, a change in the insulator's conduction edge over the channel's valence edge was 0.68 eV off (root mean square), where 0.5 was allowed and predicting no change gives 0.70. A change of insulator was 0.69 eV off for electrons, against 0.64, and 0.87 for holes, against 0.92. Without silica, both were about twice as far off as predicting no change. Against internal photoemission, the conduction edges of insulators other than silica lay 0.5 eV too low on silicon, on average, and 0.5 eV too high on germanium. Barriers for holes were 0.7 eV too high on average, and Al₂O₃'s and HfO₂'s on silicon 0.9 to 2.3 eV too high. Nine of the alloy channels weren't compared, SiGe among them. The channel's gap, which the barrier for electrons subtracts, is unchecked, as are the density, the permittivity and the bonds.", "properties": {}}, "caveats": ["The potential feels no long-range field, and it sets where the ions near the interface end up, and so the interface's dipole. Melting eight pairs again in r²SCAN moved their mean barriers by up to 0.7 eV, and the standard errors leave that out.", "A stack has a gap if r²SCAN gives it over 0.3 eV at its one k-point. The others are averaged in, and the mean is unsound if they are the majority.", "By our own rule, a cell is partly crystallised if its cations' strongest Bragg peak is over half a perfect crystal's. Glassy ones have 0.15 to 0.4 of it, and some lie between.", "The hybrid's gaps of these glasses can miss those of real films by about 2 eV either way. Silica's is 9.9 eV against a measured 8.9 (Afanas'ev and Stesmans, 2000)."], "against_photoemission": "This very pair wasn't compared. In the check's Al₂O₃ on Ge, the insulator's conduction edge over the channel's valence edge is 0.58 eV above one group's measured value, and the barrier for holes is 0.48 eV above what follows from that group's gap of the insulator. Nitrogen moves the valence edge, and this design may miss by another amount.", "this_stack": {"electron_barrier_ev": 1.727, "hole_barrier_ev": 2.835, "r2scan_gap_at_one_k_point_ev": 0.631}, "mean_of_all_stacks": {"electron_barrier_ev": 2.016, "hole_barrier_ev": 2.547, "percent_with_a_gap": 70.0}, "partly_crystallised": false, "strongest_bragg_peak_of_the_cations": 0.193, "mean_atom_of_the_channel_faces": {"bonds_to_insulator_anions": 2.0, "bonds_to_insulator_cations": 0.062, "bonds_along_the_face": 0.0, "share_with_under_four_bonds": 0.0}, "largest_force_left_ev_angstrom": 0.108, "quench_ps": 13.8, "structure_from_learned_potential": {"lattice_angstrom": [[11.361, 0.0, 0.0], [0.0, 11.361, 0.0], [0.0, 0.0, 32.246]], "sites_fractional": [["Ge", 0.9703, 0.9935, 0.4371], ["Ge", 0.2593, 0.2652, 0.441], ["Ge", 0.0146, 0.5589, 0.4382], ["Ge", 0.2323, 0.7323, 0.446], ["Ge", 0.5376, 0.9938, 0.4482], ["Ge", 0.7205, 0.2404, 0.4445], ["Ge", 0.4572, 0.4873, 0.4401], ["Ge", 0.7963, 0.7634, 0.4449], ["Ge", 0.118, 0.3886, 0.4004], ["Ge", 0.3835, 0.1174, 0.4024], ["Ge", 0.1338, 0.8874, 0.3994], ["Ge", 0.3581, 0.6274, 0.3949], ["Ge", 0.6137, 0.3768, 0.3986], ["Ge", 0.8586, 0.1311, 0.3961], ["Ge", 0.6453, 0.8668, 0.3987], ["Ge", 0.8782, 0.6409, 0.3894], ["Ge", 0.998, 0.2538, 0.3554], ["Ge", 0.2555, 0.0055, 0.3539], ["Ge", 0.0125, 0.7627, 0.3513], ["Ge", 0.2449, 0.4959, 0.3513], ["Ge", 0.4976, 0.2478, 0.3539], ["Ge", 0.7471, 0.0003, 0.3513], ["Ge", 0.5013, 0.7506, 0.3552], ["Ge", 0.7469, 0.501, 0.3542], ["Ge", 0.125, 0.125, 0.3083], ["Ge", 0.375, 0.375, 0.3083], ["Ge", 0.125, 0.625, 0.3083], ["Ge", 0.375, 0.875, 0.3083], ["Ge", 0.625, 0.125, 0.3083], ["Ge", 0.875, 0.375, 0.3083], ["Ge", 0.625, 0.625, 0.3083], ["Ge", 0.875, 0.875, 0.3083], ["Ge", 0.0, 0.0, 0.2642], ["Ge", 0.25, 0.25, 0.2642], ["Ge", 0.0, 0.5, 0.2642], ["Ge", 0.25, 0.75, 0.2642], ["Ge", 0.5, 0.0, 0.2642], ["Ge", 0.75, 0.25, 0.2642], ["Ge", 0.5, 0.5, 0.2642], ["Ge", 0.75, 0.75, 0.2642], ["Ge", 0.125, 0.375, 0.2202], ["Ge", 0.375, 0.125, 0.2202], ["Ge", 0.125, 0.875, 0.2202], ["Ge", 0.375, 0.625, 0.2202], ["Ge", 0.625, 0.375, 0.2202], ["Ge", 0.875, 0.125, 0.2202], ["Ge", 0.625, 0.875, 0.2202], ["Ge", 0.875, 0.625, 0.2202], ["Ge", 0.0, 0.25, 0.1762], ["Ge", 0.25, 0.0, 0.1762], ["Ge", 0.0, 0.75, 0.1762], ["Ge", 0.25, 0.5, 0.1762], ["Ge", 0.5, 0.25, 0.1762], ["Ge", 0.75, 0.0, 0.1762], ["Ge", 0.5, 0.75, 0.1762], ["Ge", 0.75, 0.5, 0.1762], ["Ge", 0.125, 0.125, 0.1321], ["Ge", 0.375, 0.375, 0.1321], ["Ge", 0.125, 0.625, 0.1321], ["Ge", 0.375, 0.875, 0.1321], ["Ge", 0.625, 0.125, 0.1321], ["Ge", 0.875, 0.375, 0.1321], ["Ge", 0.625, 0.625, 0.1321], ["Ge", 0.875, 0.875, 0.1321], ["Ge", 0.0005, 0.9966, 0.0868], ["Ge", 0.2552, 0.2538, 0.087], ["Ge", 0.9984, 0.504, 0.0881], ["Ge", 0.2535, 0.7472, 0.085], ["Ge", 0.5003, 0.0012, 0.0877], ["Ge", 0.7543, 0.2491, 0.0859], ["Ge", 0.502, 0.4934, 0.0852], ["Ge", 0.753, 0.7524, 0.0883], ["Ge", 0.1287, 0.3855, 0.0455], ["Ge", 0.39, 0.1354, 0.0424], ["Ge", 0.1253, 0.8745, 0.0412], ["Ge", 0.3776, 0.6164, 0.0393], ["Ge", 0.6348, 0.373, 0.0392], ["Ge", 0.8798, 0.1231, 0.0412], ["Ge", 0.6278, 0.8764, 0.0453], ["Ge", 0.8813, 0.6343, 0.0435], ["Ge", 0.0281, 0.2426, 0.002], ["Ge", 0.2336, 0.0339, 0.0057], ["Ge", 0.0304, 0.7223, 0.9937], ["Ge", 0.2362, 0.5038, 0.9929], ["Ge", 0.5502, 0.2164, 0.992], ["Ge", 0.7467, 0.9997, 0.999], ["Ge", 0.5276, 0.7318, 0.0011], ["Ge", 0.7386, 0.5325, 0.0008], ["O", 0.9274, 0.4129, 0.553], ["O", 0.3485, 0.1808, 0.7676], ["Zr", 0.1742, 0.2407, 0.924], ["Al", 0.8847, 0.3875, 0.9279], ["O", 0.5373, 0.1531, 0.667], ["O", 0.2683, 0.6021, 0.6322], ["N", 0.9915, 0.2854, 0.762], ["O", 0.2369, 0.4658, 0.7391], ["Al", 0.3164, 0.4694, 0.612], ["O", 0.3448, 0.7633, 0.7327], ["O", 0.4637, 0.4258, 0.7656], ["O", 0.2081, 0.4002, 0.6482], ["N", 0.7253, 0.6665, 0.4817], ["O", 0.5853, 0.2495, 0.5977], ["Zr", 0.5354, 0.8737, 0.8516], ["O", 0.6139, 0.6132, 0.6289], ["Al", 0.0917, 0.4253, 0.7608], ["Al", 0.9868, 0.6627, 0.5723], ["O", 0.4691, 0.7155, 0.871], ["Al", 0.8704, 0.0968, 0.8278], ["O", 0.6363, 0.8651, 0.7953], ["O", 0.78, 0.2809, 0.9183], ["Al", 0.0304, 0.8142, 0.4973], ["Al", 0.1543, 0.1975, 0.5949], ["Al", 0.8986, 0.6106, 0.7602], ["O", 0.1217, 0.8704, 0.8384], ["Zr", 0.1568, 0.1537, 0.7734], ["O", 0.9232, 0.4931, 0.4745], ["Zr", 0.6065, 0.2497, 0.5333], ["O", 0.644, 0.076, 0.5466], ["N", 0.6275, 0.4466, 0.5529], ["Zr", 0.6331, 0.4168, 0.6172], ["N", 0.3436, 0.499, 0.5533], ["N", 0.885, 0.7239, 0.8577], ["Al", 0.4174, 0.3605, 0.9227], ["Al", 0.2487, 0.9236, 0.8097], ["O", 0.6008, 0.1786, 0.7425], ["Al", 0.1316, 0.7022, 0.9202], ["O", 0.249, 0.0643, 0.8309], ["O", 0.3556, 0.9844, 0.6842], ["Al", 0.4377, 0.8595, 0.7046], ["N", 0.346, 0.2566, 0.8824], ["Al", 0.877, 0.4861, 0.6], ["O", 0.6704, 0.5678, 0.8628], ["O", 0.6442, 0.0992, 0.9758], ["O", 0.1507, 0.9195, 0.5073], ["O", 0.309, 0.7116, 0.4932], ["N", 0.9009, 0.8733, 0.4682], ["N", 0.6392, 0.6375, 0.9763], ["Zr", 0.1159, 0.5572, 0.6697], ["O", 0.4758, 0.7783, 0.9505], ["Al", 0.8927, 0.2562, 0.6459], ["O", 0.6759, 0.8431, 0.5911], ["O", 0.8158, 0.0869, 0.7739], ["N", 0.0227, 0.5466, 0.6146], ["Zr", 0.3785, 0.5965, 0.7577], ["O", 0.6674, 0.8201, 0.8905], ["O", 0.1712, 0.1906, 0.7128], ["O", 0.2629, 0.7772, 0.9076], ["O", 0.5017, 0.5732, 0.4844], ["Zr", 0.1591, 0.7784, 0.7406], ["Zr", 0.6325, 0.0462, 0.7844], ["O", 0.0085, 0.5292, 0.727], ["O", 0.4232, 0.9732, 0.8914], ["Zr", 0.299, 0.6789, 0.8496], ["Al", 0.3785, 0.1038, 0.8606], ["Zr", 0.4336, 0.1149, 0.7186], ["N", 0.8055, 0.4974, 0.7978], ["N", 0.1377, 0.615, 0.9691], ["Al", 0.5786, 0.7169, 0.4953], ["Al", 0.0282, 0.7394, 0.8331], ["N", 0.2939, 0.1748, 0.6279], ["O", 0.3686, 0.8383, 0.8212], ["O", 0.1273, 0.098, 0.8983], ["Al", 0.1398, 0.081, 0.5067], ["O", 0.8289, 0.4936, 0.9596], ["Al", 0.5201, 0.6768, 0.6664], ["Al", 0.3086, 0.3445, 0.525], ["O", 0.9143, 0.4732, 0.8817], ["O", 0.0212, 0.8051, 0.5543], ["O", 0.2514, 0.7612, 0.5735], ["Zr", 0.7906, 0.4928, 0.5134], ["Al", 0.0774, 0.015, 0.8574], ["Al", 0.885, 0.1855, 0.7386], ["O", 0.1791, 0.3304, 0.5625], ["O", 0.3423, 0.3908, 0.467], ["O", 0.6111, 0.1281, 0.4649], ["O", 0.8099, 0.9261, 0.9574], ["O", 0.0101, 0.7189, 0.7779], ["O", 0.5282, 0.2638, 0.9397], ["Al", 0.0732, 0.4464, 0.5658], ["Al", 0.6442, 0.7472, 0.7558], ["Zr", 0.6792, 0.2238, 0.8768], ["O", 0.3719, 0.3038, 0.703], ["Al", 0.8233, 0.5785, 0.8523], ["N", 0.1543, 0.1585, 0.9833], ["O", 0.6175, 0.3729, 0.6859], ["Al", 0.3657, 0.8745, 0.9301], ["Zr", 0.6209, 0.484, 0.8075], ["Al", 0.2601, 0.7589, 0.633], ["Al", 0.1575, 0.894, 0.5654], ["Al", 0.472, 0.4165, 0.6887], ["O", 0.5437, 0.8782, 0.495], ["Al", 0.499, 0.5351, 0.5397], ["O", 0.4505, 0.567, 0.698], ["O", 0.0021, 0.7782, 0.9395], ["O", 0.2168, 0.3228, 0.7973], ["N", 0.8023, 0.3752, 0.628], ["O", 0.1437, 0.0725, 0.5615], ["Al", 0.2751, 0.3677, 0.8471], ["Zr", 0.5761, 0.6381, 0.9136], ["Al", 0.6819, 0.6898, 0.5856], ["O", 0.5046, 0.9692, 0.7416], ["Zr", 0.8441, 0.8529, 0.9009], ["O", 0.0266, 0.095, 0.8134], ["Al", 0.2401, 0.2657, 0.6722], ["O", 0.5457, 0.6388, 0.7814], ["Zr", 0.5658, 0.9361, 0.5604], ["O", 0.0307, 0.2271, 0.6256], ["O", 0.0318, 0.4654, 0.8104], ["O", 0.0275, 0.0999, 0.4718], ["Al", 0.3141, 0.0118, 0.6327], ["N", 0.0847, 0.6867, 0.4633], ["O", 0.7172, 0.0696, 0.8456], ["N", 0.7308, 0.3237, 0.4913], ["O", 0.445, 0.0193, 0.5995], ["O", 0.4115, 0.7834, 0.6518], ["N", 0.8176, 0.1895, 0.6891], ["O", 0.2353, 0.6717, 0.7884], ["O", 0.308, 0.9662, 0.9656], ["O", 0.2043, 0.9139, 0.6196], ["O", 0.7795, 0.6917, 0.7444], ["O", 0.4793, 0.499, 0.9154], ["N", 0.1465, 0.7323, 0.6809], ["Al", 0.2552, 0.6397, 0.5388], ["O", 0.5536, 0.6859, 0.5492], ["O", 0.0111, 0.3137, 0.9491], ["O", 0.8446, 0.2522, 0.8378], ["Al", 0.0601, 0.4948, 0.8631], ["O", 0.4353, 0.2607, 0.5312], ["O", 0.1474, 0.3791, 0.8793], ["Al", 0.335, 0.3383, 0.7578], ["O", 0.1876, 0.9515, 0.7601], ["O", 0.9218, 0.9868, 0.8686], ["Al", 0.6611, 0.2249, 0.6932], ["O", 0.2265, 0.2136, 0.4933], ["O", 0.2901, 0.3907, 0.9555], ["O", 0.5019, 0.0639, 0.8272], ["O", 0.1071, 0.5822, 0.5415], ["Al", 0.9055, 0.3634, 0.8056], ["O", 0.5728, 0.7723, 0.7067], ["N", 0.8239, 0.62, 0.571], ["O", 0.4465, 0.4148, 0.6335], ["N", 0.1211, 0.6392, 0.8679], ["O", 0.6041, 0.3355, 0.8392], ["Al", 0.4655, 0.1726, 0.618], ["O", 0.3399, 0.508, 0.8354]]}, "structure_after_r2scan": {"lattice_angstrom": [[11.361, 0.0, 0.0], [0.0, 11.361, 0.0], [0.0, 0.0, 32.246]], "sites_fractional": [["Ge", 0.9721, 0.9881, 0.4365], ["Ge", 0.2705, 0.2545, 0.4422], ["Ge", 0.0163, 0.548, 0.4385], ["Ge", 0.2316, 0.7247, 0.4444], ["Ge", 0.5403, 0.9903, 0.4468], ["Ge", 0.7179, 0.2357, 0.4446], ["Ge", 0.4617, 0.4772, 0.4402], ["Ge", 0.7967, 0.7581, 0.4442], ["Ge", 0.1243, 0.3801, 0.4029], ["Ge", 0.3846, 0.108, 0.4015], ["Ge", 0.134, 0.8831, 0.3994], ["Ge", 0.3587, 0.618, 0.3955], ["Ge", 0.6172, 0.3721, 0.3981], ["Ge", 0.8584, 0.1262, 0.3971], ["Ge", 0.6478, 0.8627, 0.399], ["Ge", 0.8821, 0.6328, 0.3902], ["Ge", 0.9977, 0.2516, 0.3559], ["Ge", 0.2524, 0.0015, 0.3529], ["Ge", 0.0109, 0.7594, 0.3512], ["Ge", 0.2427, 0.4915, 0.3513], ["Ge", 0.4975, 0.2457, 0.3535], ["Ge", 0.7463, 0.9991, 0.3511], ["Ge", 0.5005, 0.748, 0.3554], ["Ge", 0.7477, 0.5004, 0.353], ["Ge", 0.125, 0.125, 0.3083], ["Ge", 0.375, 0.375, 0.3083], ["Ge", 0.125, 0.625, 0.3083], ["Ge", 0.375, 0.875, 0.3083], ["Ge", 0.625, 0.125, 0.3083], ["Ge", 0.875, 0.375, 0.3083], ["Ge", 0.625, 0.625, 0.3083], ["Ge", 0.875, 0.875, 0.3083], ["Ge", 0.0, 0.0, 0.2642], ["Ge", 0.25, 0.25, 0.2642], ["Ge", 0.0, 0.5, 0.2642], ["Ge", 0.25, 0.75, 0.2642], ["Ge", 0.5, 0.0, 0.2642], ["Ge", 0.75, 0.25, 0.2642], ["Ge", 0.5, 0.5, 0.2642], ["Ge", 0.75, 0.75, 0.2642], ["Ge", 0.125, 0.375, 0.2202], ["Ge", 0.375, 0.125, 0.2202], ["Ge", 0.125, 0.875, 0.2202], ["Ge", 0.375, 0.625, 0.2202], ["Ge", 0.625, 0.375, 0.2202], ["Ge", 0.875, 0.125, 0.2202], ["Ge", 0.625, 0.875, 0.2202], ["Ge", 0.875, 0.625, 0.2202], ["Ge", 0.0, 0.25, 0.1762], ["Ge", 0.25, 0.0, 0.1762], ["Ge", 0.0, 0.75, 0.1762], ["Ge", 0.25, 0.5, 0.1762], ["Ge", 0.5, 0.25, 0.1762], ["Ge", 0.75, 0.0, 0.1762], ["Ge", 0.5, 0.75, 0.1762], ["Ge", 0.75, 0.5, 0.1762], ["Ge", 0.125, 0.125, 0.1321], ["Ge", 0.375, 0.375, 0.1321], ["Ge", 0.125, 0.625, 0.1321], ["Ge", 0.375, 0.875, 0.1321], ["Ge", 0.625, 0.125, 0.1321], ["Ge", 0.875, 0.375, 0.1321], ["Ge", 0.625, 0.625, 0.1321], ["Ge", 0.875, 0.875, 0.1321], ["Ge", 0.9991, 0.9966, 0.087], ["Ge", 0.2529, 0.253, 0.0876], ["Ge", 0.997, 0.5044, 0.0883], ["Ge", 0.2511, 0.747, 0.0853], ["Ge", 0.5, 0.9996, 0.0884], ["Ge", 0.7537, 0.2489, 0.0867], ["Ge", 0.4997, 0.4947, 0.0859], ["Ge", 0.7519, 0.7516, 0.0882], ["Ge", 0.123, 0.3817, 0.0457], ["Ge", 0.381, 0.1272, 0.0442], ["Ge", 0.1209, 0.8718, 0.0412], ["Ge", 0.3711, 0.6134, 0.0393], ["Ge", 0.6302, 0.3711, 0.0412], ["Ge", 0.8745, 0.1197, 0.0412], ["Ge", 0.6236, 0.8727, 0.0449], ["Ge", 0.8752, 0.6292, 0.0429], ["Ge", 0.0231, 0.2374, 0.0029], ["Ge", 0.2287, 0.0279, 0.005], ["Ge", 0.0232, 0.7202, 0.9944], ["Ge", 0.226, 0.5005, 0.9935], ["Ge", 0.5374, 0.214, 0.9981], ["Ge", 0.7395, 0.9979, 0.9989], ["Ge", 0.5215, 0.7269, 0.0018], ["Ge", 0.7312, 0.5266, 0.0008], ["O", 0.9191, 0.4062, 0.5529], ["O", 0.3396, 0.1654, 0.7647], ["Zr", 0.1628, 0.2308, 0.924], ["Al", 0.8727, 0.3763, 0.9277], ["O", 0.5187, 0.152, 0.6622], ["O", 0.2654, 0.5906, 0.6315], ["N", 0.9806, 0.2762, 0.7601], ["O", 0.229, 0.4523, 0.7399], ["Al", 0.309, 0.4579, 0.6102], ["O", 0.3377, 0.7515, 0.7314], ["O", 0.453, 0.4152, 0.7684], ["O", 0.2009, 0.3916, 0.6476], ["N", 0.7243, 0.6647, 0.4823], ["O", 0.6038, 0.2381, 0.5985], ["Zr", 0.5264, 0.8614, 0.8506], ["O", 0.6072, 0.6035, 0.6276], ["Al", 0.0814, 0.4152, 0.7588], ["Al", 0.9835, 0.6543, 0.5697], ["O", 0.4593, 0.7051, 0.8718], ["Al", 0.8647, 0.0781, 0.824], ["O", 0.6264, 0.8531, 0.7938], ["O", 0.7692, 0.2688, 0.9169], ["Al", 0.0301, 0.8075, 0.495], ["Al", 0.1447, 0.1856, 0.5941], ["Al", 0.8907, 0.6, 0.7592], ["O", 0.1151, 0.8585, 0.8371], ["Zr", 0.1507, 0.1415, 0.7716], ["O", 0.9187, 0.4894, 0.4748], ["Zr", 0.6061, 0.2435, 0.5345], ["O", 0.6463, 0.0701, 0.5447], ["N", 0.6199, 0.4369, 0.5524], ["Zr", 0.634, 0.409, 0.6168], ["N", 0.3393, 0.4883, 0.5521], ["N", 0.8762, 0.7125, 0.8578], ["Al", 0.404, 0.354, 0.9248], ["Al", 0.2431, 0.9119, 0.8087], ["O", 0.5925, 0.1643, 0.7385], ["Al", 0.1204, 0.694, 0.9201], ["O", 0.2416, 0.0512, 0.8314], ["O", 0.3498, 0.9722, 0.6815], ["Al", 0.4303, 0.8481, 0.7029], ["N", 0.337, 0.2449, 0.8838], ["Al", 0.8736, 0.4827, 0.5996], ["O", 0.6614, 0.5554, 0.8625], ["O", 0.6321, 0.0995, 0.9808], ["O", 0.1536, 0.9097, 0.506], ["O", 0.308, 0.6978, 0.4917], ["N", 0.9005, 0.8697, 0.4676], ["N", 0.6308, 0.6317, 0.977], ["Zr", 0.1094, 0.5478, 0.6674], ["O", 0.4664, 0.77, 0.9512], ["Al", 0.8851, 0.2494, 0.6447], ["O", 0.669, 0.8379, 0.591], ["O", 0.807, 0.0747, 0.7708], ["N", 0.0202, 0.5412, 0.6121], ["Zr", 0.3703, 0.5832, 0.7554], ["O", 0.6592, 0.8082, 0.8895], ["O", 0.1588, 0.1832, 0.7116], ["O", 0.2535, 0.7662, 0.9075], ["O", 0.5047, 0.5654, 0.484], ["Zr", 0.1523, 0.7666, 0.7393], ["Zr", 0.6215, 0.0335, 0.7816], ["O", 0.0015, 0.5211, 0.7254], ["O", 0.4163, 0.9609, 0.8907], ["Zr", 0.2899, 0.6664, 0.8495], ["Al", 0.3721, 0.0929, 0.8608], ["Zr", 0.4262, 0.1052, 0.7143], ["N", 0.7971, 0.486, 0.7975], ["N", 0.1285, 0.6125, 0.9702], ["Al", 0.5758, 0.7122, 0.4945], ["Al", 0.0193, 0.7292, 0.8327], ["N", 0.282, 0.1662, 0.6268], ["O", 0.3619, 0.8257, 0.8202], ["O", 0.112, 0.0912, 0.8973], ["Al", 0.1427, 0.0705, 0.5059], ["O", 0.8126, 0.4849, 0.9573], ["Al", 0.513, 0.6638, 0.6655], ["Al", 0.3099, 0.3271, 0.5285], ["O", 0.9048, 0.4592, 0.8806], ["O", 0.0187, 0.7962, 0.5521], ["O", 0.2447, 0.7463, 0.5719], ["Zr", 0.7846, 0.4903, 0.5124], ["Al", 0.0724, 0.005, 0.8557], ["Al", 0.8734, 0.1768, 0.7359], ["O", 0.1724, 0.3202, 0.5621], ["O", 0.3655, 0.3668, 0.4705], ["O", 0.6009, 0.1289, 0.4649], ["O", 0.7951, 0.9293, 0.9546], ["O", 0.0023, 0.7073, 0.7776], ["O", 0.5024, 0.2597, 0.9481], ["Al", 0.0661, 0.4361, 0.5639], ["Al", 0.6349, 0.7348, 0.7552], ["Zr", 0.6842, 0.2109, 0.8709], ["O", 0.3615, 0.2949, 0.7025], ["Al", 0.8141, 0.5665, 0.852], ["N", 0.1478, 0.1529, 0.9835], ["O", 0.6088, 0.362, 0.6837], ["Al", 0.3567, 0.8641, 0.9297], ["Zr", 0.6107, 0.4733, 0.8072], ["Al", 0.2568, 0.7482, 0.6311], ["Al", 0.1559, 0.8825, 0.5639], ["Al", 0.4619, 0.3997, 0.684], ["O", 0.5383, 0.8744, 0.4938], ["Al", 0.4949, 0.5293, 0.5391], ["O", 0.4429, 0.5493, 0.6953], ["O", 0.9913, 0.7724, 0.9399], ["O", 0.2114, 0.3059, 0.7978], ["N", 0.8019, 0.3771, 0.6302], ["O", 0.1373, 0.0613, 0.5605], ["Al", 0.2657, 0.3536, 0.8477], ["Zr", 0.5682, 0.6279, 0.914], ["Al", 0.677, 0.6851, 0.5851], ["O", 0.4968, 0.9584, 0.7389], ["Zr", 0.8355, 0.8446, 0.9], ["O", 0.0202, 0.0803, 0.8105], ["Al", 0.2302, 0.2556, 0.671], ["O", 0.5364, 0.6274, 0.7802], ["Zr", 0.5633, 0.9334, 0.5592], ["O", 0.0207, 0.218, 0.6237], ["O", 0.0249, 0.4537, 0.8091], ["O", 0.0341, 0.0949, 0.4703], ["Al", 0.3136, 0.006, 0.6296], ["N", 0.0834, 0.6801, 0.4617], ["O", 0.7126, 0.0521, 0.8423], ["N", 0.7251, 0.3176, 0.492], ["O", 0.4394, 0.0187, 0.5952], ["O", 0.4069, 0.771, 0.6505], ["N", 0.8068, 0.1784, 0.6862], ["O", 0.2298, 0.6576, 0.7874], ["O", 0.2965, 0.9613, 0.9631], ["O", 0.2058, 0.9032, 0.6173], ["O", 0.7713, 0.681, 0.7441], ["O", 0.4721, 0.4891, 0.9163], ["N", 0.1415, 0.7218, 0.6795], ["Al", 0.2496, 0.6271, 0.5364], ["O", 0.5504, 0.6789, 0.5483], ["O", 0.9992, 0.3061, 0.9502], ["O", 0.8397, 0.2365, 0.8353], ["Al", 0.0511, 0.4827, 0.8621], ["O", 0.4238, 0.2411, 0.5509], ["O", 0.1355, 0.3656, 0.8785], ["Al", 0.328, 0.3249, 0.7578], ["O", 0.182, 0.9395, 0.7591], ["O", 0.9161, 0.9735, 0.866], ["Al", 0.6491, 0.2116, 0.6884], ["O", 0.2388, 0.199, 0.4946], ["O", 0.2733, 0.3909, 0.9547], ["O", 0.4953, 0.0547, 0.8265], ["O", 0.1016, 0.5699, 0.5389], ["Al", 0.898, 0.3527, 0.8041], ["O", 0.5646, 0.758, 0.706], ["N", 0.8188, 0.6141, 0.5705], ["O", 0.4375, 0.3876, 0.629], ["N", 0.1109, 0.6285, 0.8679], ["O", 0.5972, 0.3213, 0.8365], ["Al", 0.4514, 0.1864, 0.6085], ["O", 0.328, 0.4955, 0.839]]}, "definitions": "The barrier for holes is the channel's valence edge less the insulator's, and that for electrons is the insulator's conduction edge less the channel's. By our own rule, the glass's valence edge passes over one filled level for every 20 anions, which in oxides usually puts it 0.2 to 0.7 eV under the highest, and with nitrogen can put it further. Its conduction edge passes over up to as many empty levels that are spread over fewer than ten atoms.", "run_times": ["r²SCAN and HSE06 on the channel's crystal in our DFT code (8 atoms): 44 s on 16 vCPUs (Intel Xeon).", "melt, quench and vibrations of the glass with PET-MAD, 6 runs (115 atoms): 2,243 to 3,361 s each on 4 vCPUs (AMD EPYC).", "r²SCAN relaxation of the glass in our DFT code, 6 runs (115 atoms): 124 to 427 s each on 16 vCPUs (AMD EPYC).", "levels of the glass in our DFT code, once with HSE06 and twice with dielectric-dependent PBE0, 6 runs (115 atoms): 169 to 324 s each on 16 vCPUs (AMD EPYC, Intel Xeon).", "melt and quench of the insulator on the channel with PET-MAD, 10 runs (245 atoms): 569 to 1,751 s each on 16 vCPUs (AMD EPYC, Intel Xeon).", "r²SCAN relaxation of the stack in our DFT code, 10 runs (245 atoms): 228 to 1,145 s each on 16 vCPUs (AMD EPYC, Intel Xeon)."]}